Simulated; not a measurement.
{"fragment": "AlH(CH3)", "formula": "AlCH4", "covered_by": "dmap*, 4 in the cell, or 2.2 a nm²", "abbreviations": {"dmap": "1-dimethylamino-2-propoxide, C5H12NO"}, "face": "θ-CuAl₂(001)", "about": "Part of a network of reactions for the thermal atomic layer deposition of CuAl2 on itself. The slab was cut from the crystal at rev-vdW-DF2's lattice (a = 6.044, c = 4.870 Å), and is 7.1 Å thick, with its lowest 55% of atoms held and Al outermost. In rev-vdW-DF2 it had the lowest surface energy of 29 endings of 9 low-index faces that aren't polar, each in its smallest cell, at chemical potentials midway between those of the film's equilibria with its two neighbouring solids. In rev-vdW-DF2's tests of this slab with Cl, CO and an adatom, a finer k-mesh than the energies' moved an energy of adsorption by up to 0.07 eV (5.8%), a wider cell (where the site was the same) by 0.02 eV (1.8%), and more held layers by 0.10 eV (8.0%), where the percentages are of those energies' mean size. The film is taken to be this form of the crystal, though it may grow in another, or be amorphous.", "method": "Plane-wave PAW DFT in our DFT code. rev-vdW-DF2 made the structures and vibrations, from starts that learned potentials proposed, and r²SCAN+rVV10, optB88-vdW and RPBE are single points on those structures. optB88-vdW is close kin to rev-vdW-DF2, so their agreement shows little. RPBE has no dispersion, so it binds large fragments too weakly, to the slab and to each other. A star marks what is adsorbed. Energies are electronic, with no zero-point energy unless they say so. PET-MAD ran with D3 dispersion. The slab is Al80Cu30, with its lowest 60 atoms held, in a cell of 1.83 nm² by 27.5 Å, with a dipole correction. Its k-mesh is 2×2 shifted for structures and 3×3 for energies, which are extrapolated from a Gaussian smearing of 0.2 eV. Each energy had a search for lower electronic states. rev-vdW-DF2's also tested for a magnet, and the other methods have spin only where it found one. In a bond or a structure the slab's atoms are marked (s) and the layer's (l), and z is from the slab's highest atom under the layer alone. Atoms count as bonded within 1.22 times the sum of their covalent radii plus 0.1 Å, and hollows of different stacking aren't told apart. Wavenumbers are with the slab held still, so by the reduced mass the stretch of a bond to one of its atoms is too low, by up to about half where that atom is much the lighter. The layer is held still too, so the stretch of a heavy atom's bond to one of its light atoms can be several times too low. The layer's copies are spectators, and whatever the equation names is added to them. Every structure has that same count, which stay whole on the slab but are arranged anew, and its energy is taken against the layer alone, as its own search arranged it, which needn't be the lowest way. What is added can squeeze the spectators into the rest of a small cell, which can cost more than on a wide face at this coverage. Only a metal atom that is added, bare or in a complex, may bond to spectators, and not if one of its ligands is their like. Any other bond to one counts as another species, and so as another step. Whether such a layer would form, or last at a process's temperature, isn't tested here.", "the_layer_alone_in_rev-vdW-DF2": {"copies_by_their_bonds": {"N to 1 Al; O to 2 Al": 2, "O to 2 Al": 1, "N to 1 Al; O to 1 Al": 1}, "it_rebuilds_the_face": "It moves atoms of the slab by up to about 0.8 Å."}, "known_errors": ["Against 9 binding energies of H, O and small molecules on Ru, Rh and Ir, derived from measurements, the mean absolute error was 0.33 eV (29% of the mean size) in rev-vdW-DF2, 0.49 (43%) in r²SCAN+rVV10, 0.33 (29%) in optB88-vdW and 0.29 (25%) in RPBE. In rev-vdW-DF2, all of them were too strong. RPBE's error is mostly that of NH₃ and two alkanes, which it binds too weakly or not at all. In rev-vdW-DF2, 7 differences between them of over 0.2 eV (0.61 on average) were 25% off, and 100% had the right sign. So rev-vdW-DF2 missed our pass mark (0.2 eV and 25%, with differences under 50% off and 85% right in sign). Trends between faces are barely tested. No measured case had a halogen, a precursor or a large ligand, or was on Mo or a compound.", "In all 26 whole reactions that were checked against tabulated enthalpies (of metal halides, carbonyls and RuO₄), all four methods put the way from the gaseous precursor to the film too far uphill, by a mean 1.6 to 1.9 eV a molecule (47% to 57% of the mean size). Their spread doesn't show this error, and how it's shared among the steps is unknown.", "That check is of clean faces. Among spectators only two values were checked, water's binding among O on Ru and CO's barrier to burning among O on Rh (with 0.44 of a layer, against the measured 0.5), and the mean absolute error was 0.18 eV (20% of the mean size) in rev-vdW-DF2, 0.33 (37%) in r²SCAN+rVV10, 0.18 (21%) in optB88-vdW and 0.27 (30%) in RPBE. These are too few for a pass.", "A lower arrangement may exist. A fragment that is no step's reactant has seldom had such a start.", "Of 161 random states and tops on covered faces, a search twice as long from another seed found one lower by over 0.1 eV for 29 (18%), by 1.12 eV at most, and only a higher one for 25. It found one for 1 of the 2 that had none.", "In 14 random cases with no spin in the narrower cells, VASP's r²SCAN+rVV10 gave the saddles' heights over their two ends within 0.008 eV of this program's on average (1.0% of their mean size), and 0.04 eV at worst."], "search": "The learned potential PET-MAD relaxed 122 starts, and then 64 changes to the lowest. Some were set aside, as it broke up (2 starts); one of the slab's atoms left its site (1 start); a spectator broke up (1 start). Another learned potential relaxed the lowest again. DFT relaxed 4 of the proposed structures.", "reaction": "Al(solid) + CH4(g) → AlH(CH3)*", "its_energy_eV": {"covered": {"rev-vdW-DF2": -0.03, "r²SCAN+rVV10": -0.14, "optB88-vdW": -0.23, "RPBE": 0.48, "range": "0.71 eV, 323% of their mean size (0.20 eV without RPBE)", "signs": "differ, but only by RPBE's"}, "clean": {"rev-vdW-DF2": 0.0, "r²SCAN+rVV10": 0.04, "optB88-vdW": -0.22, "RPBE": 0.23}}, "rise_from_the_clean_face_eV": {"rev-vdW-DF2": -0.03, "r²SCAN+rVV10": -0.17, "optB88-vdW": -0.01, "RPBE": 0.26, "range": "0.43 eV, 366% of their mean size (0.16 eV without RPBE)", "signs": "differ, but only by RPBE's"}, "in_rev-vdW-DF2": {"bonded": "Al to 3 Al; H to 1 Al; Al to a spectator's O", "bonded_on_the_clean_face": "Al to 3 Al; H to 1 Al", "bonds_to_the_slab_Å": {"Al1–Al(s)": [2.62, 2.65, 3.1], "H6–Al(s)": [1.77]}, "own_bonds_Å": {"Al1–C2": 1.99, "C2–H3": 1.1, "C2–H4": 1.1, "C2–H5": 1.1, "Al1–H6": 1.74}, "bader_charge_e": "not given, as its basins were doubtful", "work_function_eV": {"the_layer_alone": 2.15, "with_it": 2.27}, "wavenumbers_cm-1": "117 164 194 230 243 333 585 605 635 662 1164 1193 1312 1404 1410 2913 2983 2998", "to_the_nearest_spectators_Å": ["Al1–O(l) 1.86", "Al1–H(l) 3.04", "H4–H(l) 3.11"], "structure_Å": "Al1 0.00 0.00 1.73; C2 0.84 -0.45 3.48; H3 0.81 0.40 4.19; H4 1.90 -0.68 3.30; H5 0.40 -1.32 3.99; H6 0.74 1.54 1.41; Al(s) -0.14 -1.28 -0.54; Al(s) -2.44 0.71 -0.06; Al(s) 0.74 1.46 -0.36; O(l) -1.77 0.55 1.78; H(l) 1.10 -2.80 2.18; H(l) 4.53 0.32 1.96"}, "notes": ["Some of the clean face's values are from a cell of another width."], "notes_on_the_results": {"doubts": ["AlH(CH3)*, with the layer, moves an atom of the slab by about 0.8 Å, so it doesn't simply lie on the face as that was cut."]}, "run_times": ["a search for a fragment's layers with the learned potential PET-MAD (300 atoms): 11,188 s on 16 vCPUs (AMD EPYC).", "anneals by molecular dynamics, and relaxations with a learned potential, and not DFT (186 atoms): 157 s on one shared H100.", "relaxations with a learned potential, and not DFT, 2 runs (186 to 192 atoms): 2 s each on one shared H100.", "rev-vdW-DF2 relaxation of a slab in our DFT code, 8 runs (186 to 192 atoms): 207 to 692 s each on 16 vCPUs (AMD EPYC, Intel Xeon).", "rev-vdW-DF2 single point on a slab in our DFT code, with a search for lower electronic states, 4 runs (186 to 192 atoms): 115 to 627 s each on 16 vCPUs (AMD EPYC, Intel Xeon).", "a search for a fragment's poses with the learned potential PET-MAD (116 atoms): 326 s on 16 vCPUs (AMD EPYC).", "a search for a fragment's poses among spectators with the learned potential PET-MAD (192 atoms): 1,520 s on 16 vCPUs (AMD EPYC).", "r²SCAN+rVV10 single point on a slab in our DFT code, with a search for lower electronic states, 2 runs (186 to 192 atoms): 252 to 266 s each on 16 vCPUs (AMD EPYC).", "optB88-vdW single point on a slab in our DFT code, with a search for lower electronic states, 2 runs (186 to 192 atoms): 106 to 238 s each on 16 vCPUs (AMD EPYC, Intel Xeon).", "RPBE single point on a slab in our DFT code, with a search for lower electronic states, 2 runs (186 to 192 atoms): 84 to 104 s each on 16 vCPUs (AMD EPYC).", "rev-vdW-DF2 force constants of an adsorbate by finite differences in our DFT code (192 atoms): 836 s on 16 vCPUs (AMD EPYC)."]}